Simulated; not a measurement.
{"step": "RhH(CO)4* → RhH(CO)3* + CO*", "covered_by": "NH*, 6 in the cell, or 6.0 a nm²", "face": "Rh(111)", "about": "Part of a network of reactions for the thermal atomic layer deposition of Rh on itself. The slab was cut from the crystal at rev-vdW-DF2's lattice (a = 3.811 Å), and is 6.6 Å thick, with its lowest 50% of atoms held. In rev-vdW-DF2's tests of this slab with Cl, CO and an adatom, a finer k-mesh than the energies' moved an energy of adsorption by up to 0.01 eV (0.6%), a wider cell (where the site was the same) by 0.04 eV (2.1%), and more held layers by 0.06 eV (3.0%), where the percentages are of those energies' mean size. The clean slab has no moment in rev-vdW-DF2, but r²SCAN+rVV10 has a magnetic state that is 3 meV an atom lower, which isn't used.", "method": "Plane-wave PAW DFT in our DFT code. rev-vdW-DF2 made the structures and vibrations, from starts that learned potentials proposed, and r²SCAN+rVV10, optB88-vdW and RPBE are single points on those structures. optB88-vdW is close kin to rev-vdW-DF2, so their agreement shows little. RPBE has no dispersion, so it binds large fragments too weakly, to the slab and to each other. A star marks what is adsorbed. Energies are electronic, with no zero-point energy unless they say so. PET-MAD ran with D3 dispersion. The slab is Rh64, with its lowest 32 atoms held, in a cell of 1.01 nm² by 25 Å, with a dipole correction. Its k-mesh is 2×2 shifted for structures and 3×3 shifted for energies, which are extrapolated from a Gaussian smearing of 0.2 eV. Each energy had a search for lower electronic states. rev-vdW-DF2's also tested for a magnet, and the other methods have spin only where it found one. In a bond or a structure the slab's atoms are marked (s) and the layer's (l), and z is from the slab's highest atom under the layer alone. Atoms count as bonded within 1.22 times the sum of their covalent radii plus 0.1 Å, and hollows of different stacking aren't told apart. Wavenumbers are with the slab held still, so by the reduced mass the stretch of a bond to one of its atoms is too low, by up to about half where that atom is much the lighter. The layer is held still too, so the stretch of a heavy atom's bond to one of its light atoms can be several times too low. The layer's copies are spectators, and whatever the equation names is added to them. Every structure has that same count, which stay whole on the slab but are arranged anew, and its energy is taken against the layer alone, as its own search arranged it, which needn't be the lowest way. What is added can squeeze the spectators into the rest of a small cell, which can cost more than on a wide face at this coverage. Only a metal atom that is added, bare or in a complex, may bond to spectators, and not if one of its ligands is their like. Any other bond to one counts as another species, and so as another step. Whether such a layer would form, or last at a process's temperature, isn't tested here. Each reactant and product is at its lowest found, in a cell of its own with the whole layer. But RhH(CO)4* was sought by landing the free molecule, so a lower form may lie behind a barrier. A path may pass through such a form, and the values still count from the given one.", "the_layer_alone_in_rev-vdW-DF2": {"copies_by_their_bonds": {"N to 3 Rh": 6}}, "search": "The learned potential PET-MAD began 18 scans and 40 guesses with the bonds half made, tried tops in 96 further arrangements of the spectators, and refined the lowest. A further search put DFT's top on the clean face among the spectators. DFT tried only the lowest few paths, and a lower one may exist. Moves between sites, of the spectators too, are taken to be faster than the step.", "known_errors": ["Against 15 barriers of small molecules on Ru, Rh, Ir and NiAl, derived from measurements (three are those of functionals that match molecular beams, one of them RPBE), the mean absolute error was 0.41 eV (46% of the mean size) in rev-vdW-DF2, 0.50 (55%) in r²SCAN+rVV10, 0.35 (39%) in optB88-vdW and 0.16 (18%) in RPBE. On average rev-vdW-DF2 put the 7 from the gas 0.56 eV (77%) too low, the 5 splittings on the surface 0.29 eV (31%) too low and the 3 recombinations 0.28 eV (22%) too high. In rev-vdW-DF2, 29 differences between them of over 0.2 eV (0.87 on average) were 58% off, and 86% had the right sign. So rev-vdW-DF2 missed our pass mark (0.2 eV and 25%, with differences under 50% off and 85% right in sign). RPBE met it. Trends between faces are barely tested. No measured case had a halogen, a precursor or a large ligand, or was on Mo or a silicide.", "In all 26 whole reactions that were checked against tabulated enthalpies (of metal halides, carbonyls and RuO₄), all four methods put the way from the gaseous precursor to the film too far uphill, by a mean 1.6 to 1.9 eV a molecule (47% to 57% of the mean size). Their spread doesn't show this error, and how it's shared among the steps is unknown.", "That check is of clean faces. Among spectators only two values were checked, water's binding among O on Ru and CO's barrier to burning among O on Rh (with 0.44 of a layer, against the measured 0.5), and the mean absolute error was 0.18 eV (20% of the mean size) in rev-vdW-DF2, 0.33 (37%) in r²SCAN+rVV10, 0.18 (21%) in optB88-vdW and 0.27 (30%) in RPBE. These are too few for a pass.", "A lower arrangement may exist. A fragment that is no step's reactant has seldom had such a start.", "Of 161 random states and tops on covered faces, a search twice as long from another seed found one lower by over 0.1 eV for 29 (18%), by 1.12 eV at most, and only a higher one for 25. It found one for 1 of the 2 that had none.", "In 14 random cases with no spin in the narrower cells, VASP's r²SCAN+rVV10 gave the saddles' heights over their two ends within 0.008 eV of this program's on average (1.0% of their mean size), and 0.04 eV at worst."], "outcome": "On the lowest proposed path DFT found no saddle, and its start relaxed straight to the products. The top is no stationary point: DFT relaxed it with its reacting coordinates held where PET-MAD's path was highest, and with springs on any other bond within the adsorbate that was about to part.", "top_above_the_reactants_eV": {"covered": {"r²SCAN+rVV10": 0.14, "optB88-vdW": 0.01, "RPBE": -0.03}}, "top_above_the_free_molecule_eV": {"covered": {"rev-vdW-DF2": -2.89, "r²SCAN+rVV10": -3.43, "optB88-vdW": -2.83, "RPBE": -0.88, "range": "2.55 eV, 102% of their mean size (0.60 eV without RPBE)", "signs": "agree"}, "clean": {"rev-vdW-DF2": -3.44, "r²SCAN+rVV10": -4.15, "optB88-vdW": -3.36, "RPBE": -1.79}}, "entrance": "PET-MAD pressed the molecule through the layer onto the slab and lifted it off in several ways, and DFT relaxed only the highest point of the lowest one or two, with the height of its centre held and springs that keep its bonds from stretching far, which can raise it. A point whose layer then moved by over 0.8 Å is passed over, so the easiest way in may be lower. It lay 4.1 Å from the slab, and at -0.42 eV against the free molecule in rev-vdW-DF2. So no clear barrier over the gas was seen, but the potential may hide one further in.", "rates": {"about": "By transition-state theory, at kT/h over the highest in free energy of the top and the two sides, with no tunnelling, diffusion or count of equivalent paths. Where two fragments meet, a constant is per site, and is to be multiplied by both coverages. The adsorbate's atoms vibrate harmonically on a rigid slab, with imaginary modes and those under 50 cm⁻¹ raised to that, which understates the entropy of what is loosely bound. They leave out the layer's own vibrations and the entropy of its arrangements. The products apart have no energy here, so no rise to them is counted.", "°C": [200, 300, 400], "forward": {"rev-vdW-DF2_zero_point_change_to_the_top_eV": 0.01, "rev-vdW-DF2_prefactor_over_the_top_at_300_°C_per_s": "5.3e+12", "log10_rate_constant_per_s": {"rev-vdW-DF2": [12.1, 12.2, 12.3], "r²SCAN+rVV10": [11.1, 11.4, 11.6], "optB88-vdW": [12.5, 12.5, 12.6], "RPBE": [12.9, 12.9, 12.9], "range": [1.8, 1.5, 1.3], "range_without_RPBE": [1.4, 1.1, 1.0]}}, "from_the_gas": {"about": "Of an ideal gas that is trapped at every collision, and then either leaves or takes this step, on 15 sites a nm². It assumes a free way to where the path begins, which may be a ready hole in the layer, so the real chance may be orders of magnitude lower.", "collisions_per_site_and_s_at_10_Pa": [5500.0, 5000.0, 4600.0], "log10_chance_per_collision_if_the_way_in_is_free": {"rev-vdW-DF2": [0.0, 0.0, 0.0], "r²SCAN+rVV10": [0.0, 0.0, 0.0], "optB88-vdW": [0.0, 0.0, 0.0], "RPBE": [0.0, 0.0, -0.2], "range": [0.0, 0.0, 0.2], "range_without_RPBE": [0.0, 0.0, 0.0]}}}, "in_rev-vdW-DF2": {"apart": {"RhH(CO)4*": "Rh to 3 Rh; C to 1 Rh (×3); H to 3 Rh"}, "along_the_path": {"top": {"eV_against_the_top_on_the_structures_mesh": 0.0, "parting_Rh1–C6_Å": 3.16, "bonded": "Rh to 3 Rh; C to 1 Rh; C to 3 Rh; H to 1 Rh"}, "after": {"eV_against_the_top_on_the_structures_mesh": -0.09, "parting_Rh1–C6_Å": 2.99, "bonded": "Rh to 3 Rh; C to 1 Rh; C to 3 Rh; H to 1 Rh"}}, "at_the_top": {"bonds_to_the_slab_Å": {"Rh1–Rh(s)": [2.69, 2.75, 2.77], "C4–Rh(s)": [1.91], "C6–Rh(s)": [2.03, 2.08, 2.16], "H10–Rh(s)": [1.66]}, "own_bonds_Å": {"Rh1–C2": 1.88, "C2–O3": 1.16, "Rh1–C4": 2.21, "C4–O5": 1.18, "C6–O7": 1.2, "Rh1–C8": 1.88, "C8–O9": 1.16, "Rh1–H10": 1.77}, "bader_charge_e": -0.63, "bader_charges_e": {"Rh1": 0.42, "C2": 0.97, "O3": -1.12, "C4": 0.85, "O5": -1.11, "C6": 0.72, "O7": -1.11, "C8": 0.96, "O9": -1.12}, "work_function_eV": {"the_layer_alone": 3.56, "with_it": 4.73}, "wavenumbers_cm-1": "33i 39 46 62 67 73 87 135 152 187 192 268 284 310 346 357 389 391 418 442 447 458 477 499 1178 1511 1674 1818 1942 1992", "to_the_nearest_spectators_Å": ["H10–N(l) 2.75", "C6–N(l) 2.76", "C6–N(l) 2.96"], "structure_Å": "Rh1 0.00 0.00 2.18; C2 0.89 0.90 3.57; O3 1.43 1.54 4.36; C4 1.79 -1.29 2.00; O5 2.37 -1.78 2.89; C6 -1.14 -2.81 1.30; O7 -1.20 -3.00 2.48; C8 -1.64 -0.25 3.05; O9 -2.64 -0.37 3.63; H10 0.04 1.56 1.35; Rh(s) -1.16 -1.08 0.01; Rh(s) 1.55 -1.02 0.12; Rh(s) 0.14 1.23 -0.28; Rh(s) -2.53 -3.39 -0.14; Rh(s) 0.15 -3.44 -0.14; N(l) 0.09 4.30 1.15; N(l) -3.89 -2.64 1.09; N(l) 1.50 -4.14 1.11"}}, "doubts": ["Some of these results are doubtful; see the notes after them."], "notes_on_the_results": {"doubts": ["RhH(CO)4* is 0.22 eV higher in rev-vdW-DF2 in the lowest pose found with no bond past the usual limit.", "In rev-vdW-DF2 1 of 6 starts of RhH(CO)4* didn't stay as they were. The lowest of those became RhH(CO)3* + CO*, 0.51 eV below the given state, which may be short-lived.", "On PET-MAD 18 of 56 starts of RhH(CO)4* broke up, so it may split where it reaches the slab, as most of those starts put it in a ready hole in the layer. Its state is only the lowest that stayed whole.", "RhH(CO)4* on the clean face is 0.26 eV higher in rev-vdW-DF2 in the lowest pose found with no bond past the usual limit.", "In rev-vdW-DF2 3 of 5 starts of RhH(CO)4* on the clean face didn't stay as they were. The lowest of those became RhH(CO)3* + CO*, 0.46 eV below the given state, which may be short-lived.", "On PET-MAD 87 of 112 starts of RhH(CO)4* on the clean face broke up, so it may split as it lands. Its state is only the lowest that stayed whole.", "Another path has a saddle in rev-vdW-DF2, at +0.23 eV from this top."]}, "run_times": ["a search for a fragment's layers with the learned potential PET-MAD (104 atoms): 1,187 s on 16 vCPUs (AMD EPYC).", "anneals by molecular dynamics, and relaxations with a learned potential, and not DFT (76 atoms): 93 s on one shared H100.", "relaxations with a learned potential, and not DFT (76 atoms): 1 s on one shared H100.", "rev-vdW-DF2 relaxation of a slab in our DFT code, 4 runs (76 atoms): 37 to 45 s each on 16 vCPUs (AMD EPYC).", "rev-vdW-DF2 single point on a slab in our DFT code, with a search for lower electronic states, 4 runs (76 to 86 atoms): 21 to 359 s each on 16 vCPUs (AMD EPYC).", "a search for a fragment's poses with the learned potential PET-MAD (74 atoms): 1,387 s on 16 vCPUs (AMD EPYC).", "a search for a step's saddles with the learned potential PET-MAD, 3 runs (74 to 86 atoms): 1,500 to 2,025 s each on 16 vCPUs (AMD EPYC, Intel Xeon).", "a search for a fragment's poses among spectators with the learned potential PET-MAD (86 atoms): 670 s on 16 vCPUs (AMD EPYC).", "rev-vdW-DF2 search for a saddle and its ends in our DFT code, with the learned potential PET-MAD choosing the steps, 2 runs (86 atoms): 416 to 1,419 s each on 16 vCPUs (AMD EPYC, Intel Xeon).", "r²SCAN+rVV10 single point on a slab in our DFT code, with a search for lower electronic states, 2 runs (76 to 86 atoms): 125 to 167 s each on 16 vCPUs (AMD EPYC).", "optB88-vdW single point on a slab in our DFT code, with a search for lower electronic states, 2 runs (76 to 86 atoms): 46 to 52 s each on 16 vCPUs (AMD EPYC).", "RPBE single point on a slab in our DFT code, with a search for lower electronic states, 2 runs (76 to 86 atoms): 93 to 175 s each on 16 vCPUs (Intel Xeon).", "rev-vdW-DF2 force constants of an adsorbate by finite differences in our DFT code, 2 runs (86 atoms): 682 to 946 s each on 16 vCPUs (AMD EPYC, Intel Xeon)."]}